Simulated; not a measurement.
{"material": "amorphous Hf₇₁Ta₁₂Al₁₀Zr₇ oxide", "family": "amorphous high-κ oxides", "design": {"base": "Hf", "second": "Al", "second_percent": 10, "third": "Ta", "third_percent": 12, "fourth": "Zr", "fourth_percent": 7, "nitrogen": 0}, "nominal_atomic_percent": {"Al": 3.32, "Hf": 23.59, "O": 66.78, "Ta": 3.99, "Zr": 2.33}, "method": "One cell of this glass, which learned potentials quenched from the melt and DFT then relaxed. One cell's values scatter about the glass's. Springs kept the hot anions from pairing. So fast a quench leaves more disorder than a real glass has, and the composition may really crystallise or unmix. VASP then calculated the cells in r²SCAN+rVV10 at one k-point, without spin. A cell counts as relaxed if no force is over 0.15 eV/Å. A learned potential proposes how the ions follow a strain or a field, and directions in which it slides are pinned. That can leave one cell's modulus a fifth too high. The moduli are Voigt's averages, an upper bound. Neighbours are counted within 1.32 times the cation's usual distance to its three nearest anions, and their means are over the cations. The mean bond length averages each kind of bond's median. The formation energy is from the elements' crystals and molecules, whose runs had their own cutoff and k-meshes, with no correction. The electrons' responses are plain r²SCAN's. The spectrum is of independent electrons on a finer mesh, with the empty bands raised by HSE06's shift. Tauc's line is fitted where α is 30,000 to 200,000 per cm, and no gap is given where it ends well below the cells' lowest transitions. The index is at 633 nm, from ε∞ in a finite field, with that spectrum's dispersion.", "check_against_measurements": {"summary": "Against measurements on dense films and bulk glasses of oxides and oxynitrides, this method's mean error, and its root-mean-square error in a change, were: density 1% low and 5% (45 cases); Young's modulus 18% low and 21% (29 cases); index 1% high and 3% (34 cases); dielectric constant κ 3% low and 37% (76 cases); Tauc gap 13% low and 23% (31 cases, and 1 with no value). Over amorphous materials of all sorts, they were 1% high and 2% for 50 bond lengths, and 1% high and 13% for 53 coordination numbers. No formation energy or thermal conductivity was compared.", "properties": {"density": {"bar": "met", "least_change_taken_as_resolved": "12%"}, "Young's modulus": {"bar": "missed, with an error in a change of 21% (23% among films), against a bar of 11% and 64% for predicting no change", "least_change_taken_as_resolved": "26%"}, "refractive index": {"bar": "missed, with an error in a change of 4.1% among films, against a bar of 3.5% and 19% for predicting no change", "least_change_taken_as_resolved": "7%"}, "dielectric constant κ": {"bar": "missed, with an error in a change of 37% (45% among films), against a bar of 15% and 90% for predicting no change", "least_change_taken_as_resolved": "57%"}, "Tauc gap": {"bar": "missed, with an error in a change of 23%, against a bar of 9% and 39% for predicting no change", "least_change_taken_as_resolved": "26%"}, "mean bond length": {"bar": "missed, with an error in a change of 2.7% among films, against a bar of 2% and 22% for predicting no change", "least_change_taken_as_resolved": "4%"}, "mean coordination number": {"bar": "missed, with an error in a change of 13% (15% among films), against a bar of 10% and 69% for predicting no change", "least_change_taken_as_resolved": "17%"}}}, "atoms_in_the_cell": {"Al": 4, "Hf": 24, "O": 68, "Ta": 4, "Zr": 2}, "density_g_per_cm3": 8.556, "youngs_modulus_gpa": 131.342, "mean_coordination": 6.118, "mean_bond_length_angstrom": 2.064, "formation_energy_ev_per_atom": -3.58, "static_dielectric_constant": 18.025, "refractive_index": 2.074, "tauc_gap_ev": 5.18, "bulk_modulus_gpa": 127.395, "shear_modulus_gpa": 49.445, "electronic_dielectric_constant": 4.173, "hse06_gap_between_levels_at_gamma_ev": 5.108, "failures": [], "structure_from_the_learned_potential": {"cubic_cell_side_angstrom": 10.76, "positions_angstrom": {"Al": [[6.226, 5.568, 10.172], [4.666, 3.512, 10.391], [4.92, 9.769, 7.155], [1.864, 2.783, 7.21]], "Hf": [[8.851, 7.141, 9.703], [2.227, 7.374, 6.196], [10.271, 4.905, 7.625], [3.342, 5.134, 8.222], [0.041, 5.374, 4.551], [7.71, 10.624, 3.206], [7.668, 1.0, 7.196], [9.544, 9.399, 0.798], [8.495, 3.395, 10.223], [4.317, 4.644, 5.094], [3.473, 5.383, 2.045], [1.645, 8.673, 9.171], [3.651, 0.408, 9.783], [0.533, 1.197, 9.755], [0.988, 4.458, 10.528], [2.619, 0.028, 5.042], [2.766, 2.225, 2.4], [5.205, 8.197, 4.137], [8.003, 6.845, 2.691], [10.522, 1.943, 4.954], [10.22, 2.349, 1.958], [0.154, 8.619, 3.75], [6.516, 3.325, 2.172], [6.987, 10.705, 10.071]], "O": [[9.086, 9.121, 2.901], [1.345, 2.54, 0.798], [8.341, 9.285, 9.832], [9.053, 5.298, 5.636], [5.849, 8.488, 6.345], [3.368, 3.645, 6.693], [3.749, 6.133, 6.395], [4.911, 1.859, 9.919], [4.391, 6.198, 3.716], [0.328, 3.5, 6.219], [10.474, 5.725, 9.461], [3.287, 0.482, 1.351], [3.445, 8.858, 5.415], [8.386, 3.83, 7.795], [6.323, 7.973, 2.206], [6.432, 1.446, 2.94], [6.195, 10.62, 8.119], [9.898, 6.696, 3.406], [4.347, 3.448, 1.552], [7.985, 5.324, 10.033], [5.192, 9.966, 10.619], [10.34, 2.902, 9.303], [7.906, 1.554, 9.244], [4.909, 5.966, 0.709], [1.179, 8.856, 7.11], [7.72, 10.476, 1.198], [3.861, 8.397, 2.334], [4.455, 0.381, 6.085], [3.563, 9.746, 8.333], [2.447, 6.955, 8.406], [3.753, 1.296, 3.932], [6.485, 7.329, 9.931], [10.228, 0.631, 0.642], [1.122, 1.618, 3.324], [9.722, 8.379, 5.555], [9.321, 1.083, 3.366], [5.176, 4.778, 8.976], [1.642, 1.401, 6.104], [6.382, 3.808, 0.164], [2.0, 9.745, 3.404], [3.01, 8.255, 0.045], [3.065, 4.278, 10.167], [8.526, 2.76, 5.102], [1.43, 7.082, 4.326], [2.879, 4.058, 3.567], [8.193, 2.507, 1.303], [1.448, 4.253, 8.323], [5.539, 3.253, 4.196], [0.069, 10.459, 8.55], [0.648, 6.059, 6.441], [1.688, 5.563, 1.308], [9.67, 1.019, 6.645], [8.699, 6.733, 7.727], [7.353, 5.005, 2.701], [8.414, 9.675, 7.194], [7.182, 7.494, 4.459], [2.253, 1.68, 8.751], [0.334, 10.365, 5.023], [8.797, 7.436, 0.952], [0.612, 8.833, 1.687], [10.646, 8.26, 9.985], [7.281, 0.371, 5.253], [10.486, 3.658, 3.568], [6.156, 5.177, 5.872], [5.683, 10.077, 3.837], [6.327, 2.355, 6.463], [9.997, 4.03, 0.778], [1.812, 10.357, 10.439]], "Ta": [[10.281, 9.92, 6.759], [5.611, 1.337, 4.78], [2.464, 9.478, 1.547], [7.628, 4.025, 6.082]], "Zr": [[7.831, 7.853, 6.331], [5.15, 8.035, 0.57]]}}, "structure_relaxed_by_dft": {"cubic_cell_side_angstrom": 10.742, "positions_angstrom": {"Al": [[6.233, 5.568, 10.152], [4.664, 3.527, 10.386], [4.904, 9.748, 7.148], [1.864, 2.776, 7.198]], "Hf": [[8.852, 7.133, 9.679], [2.218, 7.352, 6.199], [10.242, 4.872, 7.618], [3.341, 5.125, 8.204], [0.065, 5.35, 4.547], [7.669, 10.573, 3.206], [7.646, 1.001, 7.181], [9.53, 9.38, 0.794], [8.468, 3.381, 10.194], [4.312, 4.641, 5.087], [3.47, 5.404, 2.05], [1.65, 8.669, 9.15], [3.657, 0.417, 9.773], [0.532, 1.214, 9.743], [0.991, 4.467, 10.512], [2.612, 0.027, 5.035], [2.748, 2.236, 2.389], [5.182, 8.177, 4.144], [7.999, 6.852, 2.686], [10.495, 1.929, 4.939], [10.182, 2.324, 1.958], [0.157, 8.587, 3.742], [6.501, 3.321, 2.179], [6.986, 10.687, 10.062]], "O": [[9.074, 9.087, 2.891], [1.346, 2.533, 0.788], [8.334, 9.266, 9.806], [9.044, 5.274, 5.626], [5.828, 8.469, 6.336], [3.367, 3.637, 6.675], [3.749, 6.122, 6.388], [4.918, 1.867, 9.928], [4.408, 6.196, 3.719], [0.333, 3.495, 6.204], [10.47, 5.724, 9.445], [3.29, 0.493, 1.359], [3.434, 8.835, 5.405], [8.351, 3.798, 7.778], [6.321, 7.997, 2.205], [6.432, 1.44, 2.942], [6.174, 10.611, 8.106], [9.886, 6.675, 3.408], [4.338, 3.459, 1.565], [7.984, 5.313, 9.992], [5.186, 9.953, 10.594], [10.33, 2.917, 9.247], [7.917, 1.537, 9.222], [4.916, 5.954, 0.712], [1.161, 8.823, 7.105], [7.712, 10.457, 1.195], [3.843, 8.346, 2.325], [4.436, 0.374, 6.079], [3.545, 9.726, 8.321], [2.449, 6.946, 8.394], [3.732, 1.313, 3.93], [6.476, 7.326, 9.91], [10.211, 0.624, 0.636], [1.111, 1.613, 3.313], [9.708, 8.354, 5.544], [9.292, 1.051, 3.368], [5.169, 4.776, 8.967], [1.629, 1.396, 6.097], [6.38, 3.817, 0.171], [2.003, 9.732, 3.399], [3.01, 8.246, 0.036], [3.06, 4.275, 10.161], [8.494, 2.738, 5.085], [1.442, 7.06, 4.316], [2.858, 4.077, 3.568], [8.165, 2.494, 1.299], [1.457, 4.252, 8.31], [5.541, 3.265, 4.181], [0.079, 10.459, 8.531], [0.657, 6.03, 6.429], [1.676, 5.562, 1.319], [9.644, 1.014, 6.624], [8.698, 6.7, 7.707], [7.341, 5.008, 2.696], [8.39, 9.646, 7.189], [7.179, 7.524, 4.442], [2.255, 1.691, 8.735], [0.342, 10.335, 5.013], [8.784, 7.416, 0.942], [0.615, 8.814, 1.679], [10.632, 8.26, 9.969], [7.258, 0.352, 5.251], [10.444, 3.635, 3.563], [6.15, 5.203, 5.845], [5.635, 10.07, 3.834], [6.295, 2.35, 6.445], [9.979, 3.989, 0.753], [1.818, 10.356, 10.426]], "Ta": [[10.257, 9.901, 6.746], [5.589, 1.334, 4.77], [2.459, 9.467, 1.545], [7.603, 4.021, 6.059]], "Zr": [[7.813, 7.825, 6.321], [5.139, 8.027, 0.57]]}}, "run_times": ["melt and quench on the learned potential PET-MAD-S 1.6 (with VASP's single points, to correct its pressure), 6 runs (99 to 102 atoms): 4,943 to 7,853 s each on 4 vCPUs (AMD EPYC, Intel Xeon).", "r²SCAN+rVV10 relaxation in VASP, 6 runs (99 to 102 atoms): 320 to 945 s each on 16 vCPUs (AMD EPYC, Intel Xeon).", "r²SCAN response to a field in VASP, 4 runs (99 to 102 atoms): 1,282 to 1,890 s each on 16 vCPUs (AMD EPYC).", "r²SCAN+rVV10 force constants in VASP, 4 runs (99 to 102 atoms): 524 to 730 s each on 16 vCPUs (AMD EPYC, Intel Xeon).", "r²SCAN+rVV10 elastic constants in VASP, 6 runs (99 to 102 atoms): 783 to 1,271 s each on 16 vCPUs (AMD EPYC, Intel Xeon).", "HSE06 levels in VASP, 4 runs (99 to 102 atoms): 215 to 386 s each on 16 vCPUs (AMD EPYC).", "r²SCAN optical spectrum in VASP, 4 runs (99 to 102 atoms): 585 to 739 s each on 16 vCPUs (AMD EPYC, Intel Xeon)."]}